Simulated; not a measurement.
{"step": "Ir(EtCp)(cod)* + O* → Ir(EtCp)* + cyclo[CH(O)CH2CH2CHCHCH2CH2CH]*", "abbreviations": {"EtCp": "ethylcyclopentadienyl, C7H9", "cod": "1,5-cyclooctadiene, C8H12"}, "face": "Ir(111)", "about": "Part of a network of reactions for the thermal atomic layer deposition of Ir on itself. The slab was cut from the crystal at rev-vdW-DF2's lattice (a = 3.859 Å), and is 11.1 Å thick, with its lowest 67% of atoms held. In rev-vdW-DF2's tests of this slab with Cl, CO and an adatom, a finer k-mesh than the energies' moved an energy of adsorption by up to 0.02 eV (1.0%), a wider cell (where the site was the same) by 0.05 eV (2.3%), and more held layers by 0.06 eV (2.9%), where the percentages are of those energies' mean size.", "method": "Plane-wave PAW DFT in our DFT code. rev-vdW-DF2 made the structures and vibrations, from starts that learned potentials proposed, and r²SCAN+rVV10, optB88-vdW and RPBE are single points on those structures. optB88-vdW is close kin to rev-vdW-DF2, so their agreement shows little, and RPBE has no dispersion, so it binds large fragments too weakly. A star marks what is adsorbed. Each fragment is alone in its cell on a clean face, where a film that grows is crowded and rough. Energies are electronic, with no zero-point energy unless they say so. The slab is Ir150, with its lowest 100 atoms held, in a cell of 1.61 nm² by 32.5 Å, with a dipole correction. Its k-mesh is 2×2 shifted for structures and 3×3 shifted for energies, which are extrapolated from a Gaussian smearing of 0.2 eV. Each energy had a search for lower electronic states. rev-vdW-DF2's also tested for a magnet, and the other methods have spin only where it found one. Wavenumbers are with the slab held still, so by the reduced mass the stretch of a bond to one of its atoms is too low, by up to about half where that atom is much the lighter. Reactants and products are each at their lowest found, and apart, from runs that aren't among those timed here. For a metal complex that any cycle doses, a whole silane, H2, O2, O3 and N2O, that is only among the forms in which it lands from the gas. Atoms count as bonded within 1.22 times the sum of their covalent radii plus 0.1 Å, and hollows of different stacking aren't told apart.", "search": "The learned potential PET-MAD began 64 scans, and refined the lowest. Another learned potential climbed from 32 copies of the lowest tops. DFT tried 3 of the lowest paths, and a lower one may exist. Moves between sites and conformers are taken to be faster than the step. One calculator jumped between all these structures, which is the likely cause of any warning on its trajectory's energy.", "known_errors": ["Against 15 barriers of small molecules on Ru, Rh, Ir and NiAl, derived from measurements (three are those of functionals that match molecular beams, one of them RPBE), the mean absolute error was 0.41 eV (46% of the mean size) in rev-vdW-DF2, 0.50 (55%) in r²SCAN+rVV10, 0.35 (39%) in optB88-vdW and 0.16 (18%) in RPBE. On average rev-vdW-DF2 put the 7 from the gas 0.56 eV (77%) too low, the 5 splittings on the surface 0.29 eV (31%) too low and the 3 recombinations 0.28 eV (22%) too high. In rev-vdW-DF2, 29 differences between them of over 0.2 eV (0.87 on average) were 58% off, and 86% had the right sign. So rev-vdW-DF2 missed our pass mark (0.2 eV and 25%, with differences under 50% off and 85% right in sign). RPBE met it. Trends between faces are barely tested. No measured case had a halogen, a precursor or a large ligand, or was on Mo or a silicide.", "In all 26 whole reactions that were checked against tabulated enthalpies (of metal halides, carbonyls and RuO₄), all four methods put the way from the gaseous precursor to the film too far uphill, by a mean 1.6 to 1.9 eV a molecule (47% to 57% of the mean size). Their spread doesn't show this error, and how it's shared among the steps is unknown.", "A random 162 steps were searched again on PET-MAD alone, about three times as hard and from another seed. In rev-vdW-DF2 its top was over 0.1 eV lower (about 14% of a typical barrier) in 24, and that much higher in 11. Only 10 of the lower ones were converged saddles that lead to the products, and those were at most 0.5 eV lower.", "As a test of the program alone, VASP made r²SCAN+rVV10 single points on the same structures for 1099 steps of smaller fragments without spin. Its barriers differed from our DFT code's by a mean 0.004 eV (0.6% of their mean size), and by at most 0.03."], "outcome": "On the lowest proposed path DFT couldn't converge this step's saddle, so the barrier is only an estimate, which may be too high or too low. The top is no stationary point: DFT relaxed it with its reacting coordinates held where PET-MAD's path was highest, and with springs on any other bond within the adsorbate that was about to part. ", "reaction_energy_eV": {"rev-vdW-DF2": -1.91, "r²SCAN+rVV10": -2.3, "optB88-vdW": -1.76, "RPBE": -0.67, "range": "1.63 eV, 98% of their mean size (0.54 eV without RPBE)", "signs": "agree"}, "in_rev-vdW-DF2": {"apart": {"Ir(EtCp)(cod)*": "C to 1 Ir", "O*": "O to 3 Ir", "Ir(EtCp)*": "Ir to 3 Ir", "cyclo[CH(O)CH2CH2CHCHCH2CH2CH]*": "O to 1 Ir; C to 1 Ir (×3)"}, "at_the_top": {"bonds_to_the_slab_Å": {"C28–Ir(s)": [2.19], "O38–Ir(s)": [2.05, 2.05, 2.06]}, "own_bonds_Å": {"C2–C6": 1.53, "Ir1–C9": 2.31, "C6–C9": 1.5, "Ir1–C10": 2.15, "C9–C10": 1.45, "Ir1–C12": 2.2, "C10–C12": 1.45, "Ir1–C14": 2.27, "C12–C14": 1.43, "Ir1–C16": 2.33, "C9–C16": 1.42, "C14–C16": 1.44, "Ir1–C18": 2.14, "Ir1–C20": 2.14, "C18–C20": 1.44, "C20–C22": 1.51, "C22–C25": 1.53, "Ir1–C28": 2.39, "C25–C28": 1.54, "Ir1–H29": 1.87, "C28–H29": 1.23, "Ir1–C30": 2.17, "C28–C30": 1.48, "C30–C32": 1.51, "C18–C35": 1.53, "C32–C35": 1.54}, "bader_charge_e": -0.34, "bader_charges_e": {"Ir1": 0.57, "C2": 0.02, "C6": 0.07, "C9": -0.06, "C10": -0.12, "C12": -0.09, "C14": -0.1, "C16": -0.09, "C18": -0.08, "C20": -0.09, "C22": 0.05, "C25": 0.03, "C28": -0.17, "C30": -0.09, "C32": 0.05, "C35": 0.06, "O38": -0.79}, "work_function_eV": {"clean": 5.75, "with_it": 3.99}, "d_band_centre_of_the_bonded_atoms_when_clean_eV": -2.13, "largest_move_of_a_slab_atom_Å": 0.19, "wavenumbers_cm-1": "26 32 39 54 63 67 95 111 123 146 165 191 199 234 247 279 281 301 317 322 333 348 365 378 390 429 469 478 485 528 564 580 588 624 672 680 715 763 791 804 811 813 829 834 844 877 885 891 894 903 928 955 969 976 995 998 1002 1025 1043 1045 1048 1058 1077 1120 1129 1168 1176 1179 1202 1208 1212 1241 1245 1272 1281 1295 1307 1320 1336 1340 1349 1354 1365 1371 1372 1409 1422 1426 1432 1439 1450 1459 1469 1872 2655 2903 2912 2929 2931 2936 2944 2955 2957 2964 2984 2995 2998 3004 3019 3022 3055 3077 3119 3152", "structure_Å": "Ir1 0.00 0.00 3.98; C2 -2.85 2.75 3.82; H3 -3.26 3.72 4.16; H4 -1.86 2.94 3.37; H5 -3.51 2.39 3.02; C6 -2.76 1.76 4.98; H7 -3.77 1.59 5.40; H8 -2.16 2.18 5.81; C9 -2.18 0.43 4.60; C10 -1.48 -0.49 5.47; H11 -1.28 -0.32 6.53; C12 -1.18 -1.70 4.74; H13 -0.71 -2.60 5.14; C14 -1.61 -1.49 3.40; H15 -1.52 -2.19 2.57; C16 -2.23 -0.19 3.33; H17 -2.64 0.24 2.42; C18 1.46 0.40 5.50; H19 1.02 0.13 6.47; C20 1.00 1.63 4.94; H21 0.28 2.21 5.54; C22 1.81 2.46 3.98; H23 1.13 3.16 3.45; H24 2.53 3.09 4.53; C25 2.54 1.62 2.93; H26 2.80 2.32 2.10; H27 3.51 1.23 3.26; C28 1.69 0.47 2.37; H29 0.51 0.84 2.39; C30 1.78 -0.84 3.06; H31 1.47 -1.70 2.45; C32 2.85 -1.17 4.08; H33 2.62 -2.19 4.43; H34 3.84 -1.23 3.59; C35 2.84 -0.21 5.27; H36 3.14 -0.76 6.18; H37 3.59 0.59 5.15; O38 4.45 -1.17 1.33; Ir(s) 1.67 0.41 0.18; Ir(s) 3.06 -1.99 0.04; Ir(s) 5.86 -1.98 0.07; Ir(s) 4.47 0.44 0.05"}}, "notes": ["Ir(EtCp)(cod)* is taken as it lands from the gas, with no full bond from its Ir to the slab. A form with one may be much lower, and may be the one in which it lands on another face.", "Whatever has over nine atoms other than H is in a wider cell than the rest. Each energy is taken against its own cell's clean slab."], "run_times": ["a search for a fragment's poses with the learned potential PET-MAD (187 atoms): 888 s on 16 vCPUs (AMD EPYC).", "a search for a step's saddles with the learned potential PET-MAD (188 atoms): 10,378 s on 16 vCPUs (AMD EPYC).", "rev-vdW-DF2 search for a saddle and its ends in our DFT code, with the learned potential PET-MAD choosing the steps (188 atoms): 30,250 s on 16 vCPUs (AMD EPYC).", "rev-vdW-DF2 relaxation of a slab in our DFT code (150 atoms): 177 s on 16 vCPUs (AMD EPYC).", "a run of our DFT code that needed more memory, 2 runs (150 to 188 atoms): 257 to 361 s each on 16 vCPUs (AMD EPYC, Intel Xeon).", "rev-vdW-DF2 single point on a slab in our DFT code, with a search for lower electronic states, 2 runs (150 to 188 atoms): 979 to 1,512 s each on 32 vCPUs (AMD EPYC).", "r²SCAN+rVV10 single point on a slab in our DFT code, with a search for lower electronic states, 2 runs (150 to 188 atoms): 796 to 1,396 s each on 16 vCPUs (AMD EPYC).", "optB88-vdW single point on a slab in our DFT code, with a search for lower electronic states, 2 runs (150 to 188 atoms): 234 to 397 s each on 16 vCPUs (AMD EPYC).", "RPBE single point on a slab in our DFT code, with a search for lower electronic states, 2 runs (150 to 188 atoms): 158 to 263 s each on 16 vCPUs (AMD EPYC).", "rev-vdW-DF2 single point on a slab in our DFT code, with a search for lower electronic states (150 atoms): 92 s on 16 vCPUs (AMD EPYC).", "searches for saddles and their ends with a learned potential, and not DFT (188 atoms): 53 s on one shared H100.", "rev-vdW-DF2 force constants of an adsorbate by finite differences in our DFT code, 7 runs (188 atoms): 2,010 to 12,164 s each on 16 vCPUs (AMD EPYC, Intel Xeon)."]}